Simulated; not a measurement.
{"formula": "Sc5Sn3", "space_group": "P6_3/mcm", "property": "an error bar on a formation energy", "method": {"name": "BEEF-vdW's ensemble, starting from the crystal as relaxed in r²SCAN", "program": "VASP 6.6.1", "settings": {"compare": "elements"}, "run_in": "BEEF-vdW", "as_run": ["Energies in BEEF-vdW, by VASP. Each spread is one standard deviation over its ensemble of functionals, with the structures and densities held.", "The crystal was relaxed again in BEEF-vdW, without spin, as its ground state had no moments, and its volume grew by 1.0%."], "by_quantity": ["formation energy: BEEF-vdW, with its ensemble's spread"], "in_general": "The crystal, its elements and competing phases are relaxed in BEEF-vdW, which has an ensemble of variants (Wellendorff et al., 2012). All variants are GGAs with the same dispersion, so their spread misses shared errors. Of our 124 nonmagnetic compounds, 65% had a measured enthalpy within one spread. BEEF-vdW's formation enthalpies averaged 0.18 eV per atom too shallow for insulators, 0.12 for carbides, nitrides and borides, and about right for intermetallics. VASP gives the energies, their parts, forces and stresses, and ASE makes the ensemble's members from the parts. Our own scripts step the structures to their minima, take differences between phases, and work out the members' spread and shares."}, "notes": ["Energies in BEEF-vdW, by VASP. Each spread is one standard deviation over its ensemble of functionals, with the structures and densities held.", "It wasn't set against any competing phase."], "values": {"formation_energy_in_BEEF-vdW_in_eV_per_atom": -0.637, "spread_of_the_formation_energy_over_BEEF-vdW's_ensemble_in_eV_per_atom": 0.133}, "structure": {"cell": {"a": 8.424, "c": 6.094}, "sites": [["Sc", "4d", "1/3", "2/3", 0], ["Sc", "6g", 0.2372, 0, 0.25], ["Sn", "6g", 0.606, 0, 0.25]], "relaxed_in": "r²SCAN", "starting_structure": "a measured one from the Crystallography Open Database"}, "notes_on_the_results": {"notes": ["The crystal was relaxed again in BEEF-vdW, without spin, as its ground state had no moments, and its volume grew by 1.0%.", "Formation energy: −0.637 eV per atom, with a spread of 0.133, from hcp Sc (space group P6_3/mmc, ferromagnetic in BEEF-vdW, unlike the real metal) and grey Sn (space group Fd-3m)."], "on_the_method": {"uncertainty_of_the_calculation": {"formation energy": "0.13 eV per atom"}}}, "run_times": {"this_calculation": ["VASP, BEEF-vdW single point, 2 runs (16 atoms): 5.1 min (175 k-points) and 5.3 min (3×3×3 k-mesh, light settings) on 32 vCPUs (AMD EPYC).", "The learned potential PET-OMat, finite-difference Hessian to precondition DFT's relaxation (16 atoms): 10 s on 4 vCPUs (AMD EPYC).", "VASP, BEEF-vdW relaxation (16 atoms, 80 k-points, 4 steps): 6.6 min on 32 vCPUs (AMD EPYC).", "VASP, BEEF-vdW single point with its error ensemble (16 atoms, 175 k-points): 5.3 min on 32 vCPUs (AMD EPYC).", "VASP, BEEF-vdW single point with its error ensemble, 2 runs (2 atoms): 30 s (11×11×11 k-mesh) and 95 s (2,560 k-points, spin-polarised) on 16 vCPUs (AMD EPYC).", "Together these used 12 vCPU-hours."]}}